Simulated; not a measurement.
{"property": "XPS core-level shifts at a defect", "host": "wurtzite AlN", "formula": "AlN", "space_group": "P6_3mc", "defect": "S on a site of N next to a vacancy of Al", "symbol": "S_N–v_Al(-2)", "charge": -2, "series": ["Core-level shifts of S in wurtzite AlN", "Core-level shifts of the host's atoms around a guest on a site of N next to a vacancy of Al in wurtzite AlN"], "method": "Every value is calculated by DFT, and not measured, in the plane-wave PAW program VASP 6.6.1. The cell has 160 sites, on a lattice from r²SCAN in our DFT code, with one mean-value k-point, a cutoff of 410 eV and the PAW files Al_GW, N and S_GW. The start is the lowest state of this charge in an earlier search of many sites, shapes and spins, in r²SCAN and HSE06. Its relaxation is in the meta-GGA r²SCAN, as a closed shell. That state's bonds, charges and core levels are used to choose at most three atoms, within 5.5 Å of the defect. On that structure, r²SCAN, the screened hybrid HSE06 and the GGA PBEsol give each one's binding energy as the difference of two total energies (ΔSCF), without and with a whole core hole. Its electron leaves the cell, the valence electrons relax, and the atoms and the other core electrons are held. The hole has no spin, and there is no spin–orbit coupling. Such an energy holds a constant of the PAW file, so only its shift is given, from a reference in the same supercell. Our own code aligns each cell with the perfect one by its far atoms' core levels, and takes out the potential of a charged defect's images, as Kumagai and Oba's point charges (Phys. Rev. B 89, 195205) in the crystal's calculated static permittivity. Bader charges are from critic2, with the smooth valence density summed in the whole density's basins, so they can differ from all-electron ones. The warm-ups start from neutral atoms' density, which in a charged cell draws a harmless warning from VASP's mixer (BRMIX).", "definitions": "A positive shift is to a higher binding energy. It's that between two peaks of one sample, with one Fermi level, in the limit of few defects. A defect that moves the Fermi level also moves all the peaks together, which isn't counted. A charged defect's own potential is counted, with no screening by free carriers or by a nearby defect of the other sign. The initial-state part is from the Kohn–Sham core level in the ground state, and the screening part is the rest, which is negative where the electrons screen the hole better than at the reference. The final state is the one that an SCF with a closed shell reached, and there are no satellites, widths or intensities. Few atoms lie beside a dilute defect, so a shift doesn't show that its peak could be seen. A small v is a vacancy.", "lab_check": "This method missed its lab check, whose mark was a mean miss of 25%. On 36 shifts of a host's atom with one or two known bonds changed, r²SCAN's mean miss was 0.63 eV, or 56% of the measured shifts' mean size (59% in HSE06 and 52% in PBEsol). Of the 34 that were measured at 0.3 eV or more, it gave 33 the right sign and 1 almost no shift, but it gave the smaller shift of Si–H in silicon the wrong sign. All are lines of O, C, Si, Ge or As, so no metal's line was checked, and none was measured at a lone defect in a bulk crystal. They are of the same bond at a surface, at an interface or in a film, where its strain, screening and charge differ. Our shift was too large in 13 of the 14 where our defect was charged (mostly O–H), and too small in 15 of the 22 where it was neutral. On 6 shifts between two forms of a guest, mostly in heavily doped or implanted samples, r²SCAN's mean miss was 2.55 eV (89%), with every sign right. Most of that miss is from two shifts in SiO₂ between forms of opposite charge, which it made about 2.5 times too large.", "known_error": "In our tests in r²SCAN, a cell about twice as large moved 35 shifts at 16 charged defects by a mean 0.02 eV (1.5% of their mean size) and at most 0.08, and 12 shifts at 6 neutral ones by a mean 0.04 eV (6%) and at most 0.15, at a deep defect in silicon. A cutoff of 600 eV with harder PAW files for the light elements moved 20 shifts by a mean 0.01 eV (0.7%). Like atoms' core levels in the perfect cells differ by up to 0.04 eV, and mostly by under 0.01, so a shift of under 0.1 eV means little. Searching 61 defects again, with three times the random moves, found a lower state at 7 of their 183 stable charges (4%).", "notes": ["In our tests on a few gas molecules, the frozen core of this PAW file for S made S 2p shifts about 6% larger than all-electron ΔSCF's in PySCF.", "In our tests on a few gas molecules, the frozen core of this PAW file for Al put two Al 2p shifts a mean 0.15 eV (12%) off all-electron ΔSCF's in PySCF."], "lines": [{"line": "S 2p", "atom": "S1", "which": "the defect's own S", "neighbours_in_r²SCAN": "3 Al at 2.20 to 2.23 Å", "Bader_charge_in_r²SCAN_e": -1.6, "against": "the line of S_N(+1) in the same crystal", "shift_eV": {"r²SCAN": -2.22, "HSE06": -2.22, "PBEsol": -2.13}, "agreement_between_methods": "The three methods agree on the sign. They span 0.09 eV, or 4% of their mean size.", "parts_in_r²SCAN_eV": {"initial_state": -2.14, "screening": -0.08}, "alignment_and_images_included_in_r²SCAN_eV": -1.3, "reference_sites_in_r²SCAN": [{"neighbours": "4 Al at 2.21 to 2.26 Å", "Bader_charge_e": -1.68}]}, {"line": "Al 2p", "atom": "Al4", "which": "the Al whose bonds the defect changes most, or one of several such, which is on or near a site of its own, 2.2 Å from the nearest part of the defect", "neighbours_in_r²SCAN": "3 N at 1.87 to 1.88 Å and 1 S at 2.20 Å", "Bader_charge_in_r²SCAN_e": 2.37, "against": "the line of Al in the perfect crystal", "shift_eV": {"r²SCAN": -0.73, "HSE06": -0.71, "PBEsol": -0.73}, "agreement_between_methods": "The three methods agree on the sign. They span 0.02 eV, or 3% of their mean size.", "parts_in_r²SCAN_eV": {"initial_state": -0.58, "screening": -0.15}, "alignment_and_images_included_in_r²SCAN_eV": -0.79, "reference_sites_in_r²SCAN": [{"neighbours": "4 N at 1.89 to 1.90 Å", "Bader_charge_e": 2.4}]}, {"line": "N 1s", "atom": "N2", "which": "the N whose bonds the defect changes most, or one of several such, which is on or near a site of its own, 2.1 Å from the nearest part of the defect", "neighbours_in_r²SCAN": "3 Al at 1.78 to 1.80 Å", "Bader_charge_in_r²SCAN_e": -2.31, "against": "the line of N in the perfect crystal", "shift_eV": {"r²SCAN": -2.67, "HSE06": -2.69, "PBEsol": -2.54}, "agreement_between_methods": "The three methods agree on the sign. They span 0.15 eV, or 6% of their mean size.", "parts_in_r²SCAN_eV": {"initial_state": -2.56, "screening": -0.11}, "alignment_and_images_included_in_r²SCAN_eV": -0.79, "reference_sites_in_r²SCAN": [{"neighbours": "4 Al at 1.89 to 1.90 Å", "Bader_charge_e": -2.4}]}], "structure_in_r²SCAN": {"shape": "One S lies 0.38 Å from a 4-fold site of N, with 3 Al at 2.20 to 2.23 Å. A 4-fold site of Al is empty, 1.51 Å from the S.", "largest_force_eV_per_Å": 0.02, "nearest_and_most_shifted_atoms": {"columns": "atom, x, y and z (Å from the defect's middle), Bader charge (e), and initial-state shift (eV; Al 2p, N 1s and S 2p) from its own site in the perfect crystal, or for one of the defect's own atoms from its reference", "rows": ["S1 -0.622 0.362 -0.227 -1.60 -2.14", "N2 2.372 0.653 -0.431 -2.31 -2.56", "N3 0.619 -2.389 -0.435 -2.31 -2.55", "Al4 -2.589 -0.456 0.301 +2.37 -0.58", "Al5 -0.907 2.477 0.301 +2.37 -0.56", "Al6 -0.884 0.509 -2.440 +2.37 -0.50", "N7 0.612 -0.358 2.611 -2.35 -2.13", "Al8 -0.942 0.542 2.741 +2.40 -1.02", "Al9 2.188 0.527 -2.216 +2.39 -1.30", "Al10 0.635 -2.164 -2.219 +2.39 -1.30", "Al11 2.171 0.537 2.716 +2.40 -1.18", "Al12 0.617 -2.156 2.718 +2.40 -1.17", "Al13 3.701 -0.346 0.219 +2.40 -1.37", "Al14 2.148 -3.037 0.218 +2.40 -1.38", "N15 0.668 -0.389 -2.925 -2.40 -0.99", "Al16 2.192 2.308 0.220 +2.40 -1.31", "Al17 -0.905 -3.057 0.219 +2.40 -1.31"]}, "references": {"S_N(+1)": "One S lies on a 4-fold site of N, with 4 Al at 2.21 to 2.26 Å."}, "primitive_cell_Å": ["3.1071 0.0000 0.0000", "-1.5536 2.6908 0.0000", "0.0000 0.0000 4.9789"], "supercell_matrix": [[-4, 0, 0], [1, -2, 2], [2, 5, 0]], "nearest_image_Å": 12.4}, "run_times": ["r²SCAN relaxation in VASP, with core levels and a triplet's single point, 2 runs (159 to 160 atoms): 326 to 687 s each on 16 vCPUs (Intel Xeon).", "r²SCAN relaxation of the perfect cell in VASP, with core levels (160 atoms): 205 s on 16 vCPUs (AMD EPYC).", "r²SCAN single point in VASP, and its Bader charges in critic2, 3 runs (159 to 160 atoms): 215 to 264 s each on 16 vCPUs (AMD EPYC, Intel Xeon).", "r²SCAN single points without a core hole and with each, in VASP, from a semilocal warm-up, 4 runs (159 to 160 atoms): 252 to 516 s each on 16 vCPUs (AMD EPYC).", "HSE06 single point without a core hole, in VASP, from a semilocal warm-up, 3 runs (159 to 160 atoms): 453 to 627 s each on 16 vCPUs (AMD EPYC, Intel Xeon).", "HSE06 single point with a core hole, in VASP, from a semilocal warm-up, 6 runs (159 to 160 atoms): 383 to 776 s each on 16 vCPUs (AMD EPYC).", "PBEsol single points without a core hole and with each, in VASP, from a semilocal warm-up, 4 runs (159 to 160 atoms): 89 to 325 s each on 16 vCPUs (AMD EPYC, Intel Xeon).", "PBEsol single point without a core hole, in VASP, from a semilocal warm-up (160 atoms): 59 s on 16 vCPUs (Intel Xeon)."]}